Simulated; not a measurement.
{"kind": "a ferroelectric domain wall in a random alloy", "material": "PbTi₀.₆₆₇Zr₀.₃₃₃O₃", "phase": "the tetragonal perovskite (P4mm), whose non-polar parent is cubic", "condition": "on its own relaxed lattice", "wall": "180° wall on (100)", "method": "Plane-wave PAW DFT at 0 K, with no applied field and no zero-point energy, in the DFT code, whose builds are named with the runs below. The main method is r²SCAN+rVV10, on whose forces the structures were relaxed. The periodic cell has 180 sites and two walls, and is 36 Å long. It holds one random arrangement (number 2), with the guests spread evenly over the planes, and its lattice is the single domain's, relaxed in the host's shape. The wall's energy is the mean of four walls, from two cells in which the domains have changed places, so that the alloy's local preference for either domain cancels. One wall was then put at four places, 4.0 Å apart, which climbing elastic bands join, with the wall held flat, so that all the rows of atoms in one plane reverse together. A wall that moves row by row meets lower barriers. The learned potential PET-MAD proposed starts and steps. It relaxed 6 shaken copies of each single domain, 11 of each place of the wall and several starting paths for each band, and DFT tried the lowest. A copy of a single domain in which a row had reversed wasn't counted, though in a rich alloy one can be lower. The values in r²SCAN, PBEsol, LDA and HSE06 are single points on the main method's structures, which tend to agree better than separate relaxations would. In one test such points' barriers in the LDA and HSE06 changed by 15 mJ/m² with the cell's length, or about a fifth of a typical 180° wall's. The DFT code's energies are on a shifted 3×3×1 k-mesh, where the relaxations and the images of the bands had 2×2×1, at a cutoff of 540 eV (510 in HSE06). Its search for lower electronic states was on for each of those points, which were closed shells, without spin.", "numerical_checks": "One arrangement in a small cell is only a sample. Along one series of AlScN the wall's energy strayed from a smooth trend by up to about 20%. Barriers hold only for the cell that is named, since in AlN eight lone defects' effects on one changed by 100% of their mean size, on average, in a cell of twice the area.", "series": ["The 180° wall on (100), in PbTiO₃ alloyed with Zr, in arrangement 2, changing the share of its Ti that is replaced", "The 180° wall on (100), in PbTiO₃ with about 33% of its Ti replaced, in arrangement 2, changing the guests"], "lab_check": "No measured barrier or binding energy was found, nor any directly measured wall energy, so those are unchecked. The check on walls' widths was missed. In the main method PbTiO₃'s 90° wall has a width 2ξ of 3.5 Å, against 10 to 15 Å imaged at room temperature (65 to 77% less), and its energy of 70 mJ/m² is 40% above an estimate from those images (both as quoted in arXiv:cond-mat/0109257). Its 180° wall on SrTiO₃'s lattice goes from −90% to +90% in 1.4 cells, against 2 to 3 (arXiv:2209.01912). BaTiO₃'s 90° wall couldn't be compared, since its unstrained tetragonal phase is unstable at 0 K. PbTiO₃'s c/a is 1.086 in the main method and 1.167 in plain r²SCAN, against 1.064 at room temperature (2 and 10% more; doi:10.1107/S2052520616005114). Fe paired with an oxygen vacancy pins walls more than Nb does, as the hardening of PZT suggests (PMC5458888).", "doubts": ["Some of these results are doubtful; see the notes after them."], "wall_energy_mJ_per_m2": {"r²SCAN+rVV10": 143, "r²SCAN": 144, "PBEsol": 132, "LDA": 137, "HSE06": 153}, "mean_barrier_of_the_three_steps_in_both_directions_mJ_per_m2": {"r²SCAN+rVV10": 52, "r²SCAN": 54, "PBEsol": 51, "LDA": 58, "HSE06": 67}, "agreement": "The methods agree on the sign of the wall's energy, and span 14% of the largest value. The methods agree on the sign of the mean barrier to one step of the wall, and span 24% of the largest value.", "frame": "The wall lies in the xy plane, with the domain A above it and B below, and a step moves it upwards, so that B grows. From the non-polar parent, A's cations are shifted against its anions towards +x, and B's towards −x, and at a 90° wall both towards +z as well. A row is a line of atoms along x.", "steps": [{"band": 1, "cations_in_the_rows_that_reverse": {"Pb": 6, "Zr": 2, "Ti": 2}, "barrier_upwards_and_downwards_eV": {"r²SCAN+rVV10": [0.101, 0.132], "r²SCAN": [0.101, 0.136], "PBEsol": [0.099, 0.124], "LDA": [0.08, 0.126], "HSE06": [0.091, 0.146]}}, {"band": 2, "cations_in_the_rows_that_reverse": {"Pb": 8, "Zr": 1, "Ti": 3}, "barrier_upwards_and_downwards_eV": {"r²SCAN+rVV10": [0.312, 0.227], "r²SCAN": [0.325, 0.238], "PBEsol": [0.305, 0.228], "LDA": [0.364, 0.269], "HSE06": [0.409, 0.31]}}, {"band": 3, "cations_in_the_rows_that_reverse": {"Pb": 8, "Ti": 3, "Zr": 1}, "barrier_upwards_and_downwards_eV": {"r²SCAN+rVV10": [0.268, 0.255], "r²SCAN": [0.28, 0.267], "PBEsol": [0.265, 0.255], "LDA": [0.304, 0.292], "HSE06": [0.36, 0.339]}}], "in_r²SCAN+rVV10": {"lattice_Å": {"a": 3.966, "c": 4.185}, "shift_between_the_domains_as_a_share_of_the_pure_host's": 0.935, "wall's_area_in_the_cell_Å2": 66.4, "pure_host's_wall_energy_mJ_per_m2": 222, "bonds_and_charges": {"about": "An ion's neighbours are the counter-ions within 1.27 times the mean of its three shortest bonds.", "in_a_single_domain": {"Pb": {"ions_by_number_of_neighbours": {"8": 22, "9": 4, "11": 7, "12": 3}, "shortest_mean_longest_bond_Å": [2.46, 2.739, 3.232], "least_and_most_Bader_charge": [1.39, 1.44]}, "O": {"least_and_most_Bader_charge": [-1.34, -1.17]}, "Ti": {"ions_by_number_of_neighbours": {"5": 8, "6": 16}, "shortest_mean_longest_bond_Å": [1.752, 1.982, 2.379], "least_and_most_Bader_charge": [2.29, 2.33]}, "Zr": {"ions_by_number_of_neighbours": {"6": 12}, "shortest_mean_longest_bond_Å": [1.951, 2.103, 2.424], "least_and_most_Bader_charge": [2.63, 2.64]}}, "within_2.9_Å_of_the_walls": {"Pb": {"ions_by_number_of_neighbours": {"9": 1, "10": 2, "11": 4, "12": 1}, "shortest_mean_longest_bond_Å": [2.435, 2.821, 3.206], "least_and_most_Bader_charge": [1.4, 1.42]}, "O": {"least_and_most_Bader_charge": [-1.33, -1.2]}, "Ti": {"ions_by_number_of_neighbours": {"5": 4, "6": 7}, "shortest_mean_longest_bond_Å": [1.804, 1.98, 2.301], "least_and_most_Bader_charge": [2.3, 2.32]}, "Zr": {"ions_by_number_of_neighbours": {"6": 5}, "shortest_mean_longest_bond_Å": [2.001, 2.101, 2.384], "least_and_most_Bader_charge": [2.64, 2.65]}}}}, "gap_on_the_k-mesh,_which_misses_Γ,_in_a_single_domain_and_with_the_walls_eV": {"r²SCAN+rVV10": [2.52, 2.66], "HSE06": [3.44, 3.58]}, "structure_in_r²SCAN+rVV10": {"about": "The atoms within 2.9 Å of the plane where the domains were joined, in Å.", "cell": [[8.369, 0.0, 0.0], [0.0, 7.933, 0.0], [-0.012, -0.001, 35.743]], "atoms": ["Zr 1.952 5.981 -1.981", "O -0.071 5.879 -1.998", "O 2.311 0.016 -2.073", "Zr 1.949 2.021 -1.934", "O -0.073 1.906 -1.885", "O 2.282 3.976 -2.197", "Ti 6.130 6.061 -1.968", "O 4.295 5.900 -1.893", "O 6.290 -0.043 -1.945", "Ti 6.144 2.099 -1.956", "O 4.293 1.958 -1.880", "O 6.311 3.932 -1.951", "Pb -0.127 0.359 0.143", "O 1.980 5.762 0.028", "Pb -0.158 4.280 0.111", "O 2.010 1.936 0.109", "Pb 4.329 0.296 -0.014", "O 6.258 5.829 0.034", "Pb 4.354 4.235 0.017", "O 6.201 1.860 0.056", "Zr 2.194 5.999 2.038", "O -0.187 5.878 2.002", "O 1.865 0.074 2.049", "Ti 2.259 2.032 1.999", "O -0.229 1.963 1.972", "O 1.917 3.893 2.133", "Ti 6.317 6.062 2.040", "O 4.199 5.898 1.954", "O 6.164 -0.033 2.026", "Ti 6.339 2.090 2.046", "O 4.071 1.936 1.991", "O 6.134 3.935 2.018"]}, "notes_on_the_results": {"doubts": ["Band 2 didn't fully converge, and the largest force at its top is 0.04 eV/Å."]}, "run_times": ["r²SCAN+rVV10 relaxation of the unit cell, with starts or steps proposed by the learned potential PET-MAD, and its Berry phases (5 atoms): 31 s on 8 vCPUs (AMD EPYC).", "r²SCAN+rVV10 relaxations and elastic bands of a clean wall in the DFT code, with starts or steps proposed by the learned potential PET-MAD (45 atoms): 1,004 s on 8 vCPUs (AMD EPYC).", "r²SCAN+rVV10 single points, with a search for lower electronic states (45 atoms): 272 s on 8 vCPUs (AMD EPYC).", "r²SCAN+rVV10 relaxations of the alloy's two single domains, in the DFT code, with starts or steps proposed by the learned potential PET-MAD (180 atoms): 862 s on 16 vCPUs (AMD EPYC).", "r²SCAN+rVV10 relaxations of the alloy with the wall at one place, in the DFT code, with starts or steps proposed by the learned potential PET-MAD, 5 runs (180 atoms): 431 to 1,362 s each on 16 vCPUs (AMD EPYC, Intel Xeon).", "r²SCAN+rVV10 elastic bands of one step of the wall, in the DFT code, with starts or steps proposed by the learned potential PET-MAD, 3 runs (180 atoms): 1,975 to 3,092 s each on 16 vCPUs (AMD EPYC).", "r²SCAN+rVV10 elastic band in the DFT code, repeated with more images, with starts or steps proposed by the learned potential PET-MAD (180 atoms): 1,873 s on 16 vCPUs (AMD EPYC).", "r²SCAN+rVV10 single points, with a search for lower electronic states (180 atoms): 4,943 s on 16 vCPUs (AMD EPYC 9755).", "r²SCAN single points, with a search for lower electronic states (180 atoms): 4,525 s on 16 vCPUs (AMD EPYC 9755).", "PBEsol single points, with a search for lower electronic states (180 atoms): 1,508 s on 16 vCPUs (AMD EPYC 9755).", "LDA single points, with a search for lower electronic states (180 atoms): 1,601 s on 16 vCPUs (AMD EPYC 9755).", "HSE06 single points, with a search for lower electronic states (180 atoms): 292 s on one H100."]}